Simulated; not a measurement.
{"defect": "one of the stack's own Ge–Ge bonds", "passivant": "F", "place": "1.1 Å into the Ge from interface 2, Ge(001) under nitrided GeO₂", "stack": "nitrided GeO₂ on Ge(001)", "series": ["the passivants of one bond (at Ge5–Ge6, one of the stack's own Ge–Ge bonds) in a stack of nitrided GeO₂ on Ge(001), by the passivant"], "model": "The clean cell has 193 atoms and is 11.4 × 11.4 Å in the plane. It repeats 17 Å of Ge and 11 Å of amorphous GeO₂, with no vacuum. In the plane the Ge has r²SCAN's lattice constant (a = 5.677 Å). The film is one small, fully bonded network of about 3.6 g/cm³, which stands in for the glass. It has five N atoms near interface 1 and three near interface 2, but its band edges and permittivity are taken as the pure oxide's. The channel's atoms with one, two and three bonds to O or N number 1, 7 and 0 at interface 1, and 4, 3 and 1 at interface 2. The cell is one of 48 networks that were annealed by switching bonds under a model of springs, with four H atoms on chosen sorts of site. The learned potential PET-MAD relaxed the lowest, and r²SCAN chose among eight for a low energy, a clean gap, a small field in the channel and a usual density. The cell was aged until 47 anneals and pushes with PET-MAD proposed nothing that r²SCAN put 0.01 eV lower. r²SCAN then relaxed its atoms and its period. A real interface has many local structures, and this is only one.", "method": "Plane-wave PAW DFT in our DFT code, with waves that fade out about a cutoff of 510 eV and end at 561, the one k-point (¼, ¼, ¼) and 0.01 eV of Gaussian smearing. The meta-GGA r²SCAN and the screened hybrid HSE06 each relaxed all the atoms, at a fixed lattice. The learned potential PET-MAD, which knows no charge, relaxed 44 starts of the bare defect and 50 with the passivant, and proposed their forms. Rough neutral single points, and then the relaxed states' orbitals, suggested which charges could be stable with the Fermi level between about -1.6 and 1.8 eV on HSE06's scale below. No charge past ±4 was tried, nor past ±2 in a cell that differs from the clean one only by an O atom or an added H. r²SCAN relaxed the likeliest forms, and any that were built by rule, with the charge +2, +1 or 0 when bare and +1, 0 or −1 with the passivant. In each charge that the bare defect or the passivated one held, it also relaxed any new form among the lowest two that another learned potential found from those forms and 32 or more distortions. For the bare and the passivated defect that search had two rounds, whose starts and forms are counted together, repeats included. The second had more and other distortions, and handed up to twice as many forms to r²SCAN. HSE06 relaxed the lowest of them, and further starts. Each charge's lowest state was then solved again with a free spin and a search for lower electronic states. A charge counts only if it stays at the defect, and its periodic images are removed by this study's own solution of Komsa and Pasquarello's model for layered dielectrics. The single points are only of the charges that HSE06 holds. So small a cell can't show a shallow level. A layer's band edges are calculated apart, in the same functional on a k-mesh, and lined up by the potential at its inner atoms. They are the bulk material's, and lack a thin layer's confinement, though a monolayer's are those of the lone sheet. A crystal's have r²SCAN's shift from spin–orbit coupling, which nothing else has, and a glass's lie in the tails of its bands. No energy has vibrations or temperature.", "known_errors": "Against 10 measured activation energies of H₂'s reaction with dangling bonds and of the H's loss, with zero-point terms, HSE06 was 0.35 eV off on average (16% of their size). That missed our marks, but beat predicting no change between like cases. The others' mean misses were: HISS 0.36 eV (17%), r²SCAN 0.39 eV (18%). At the Si and Ge of a channel, its barriers counted from H₂ in the gas were on average 0.33 eV too low (21%), and its energies to free an H atom 0.48 eV too high (18%). Some of the measured barriers count from H₂ dissolved in the oxide, which could move that first error by 0.1 eV (6%) either way. Those are all in Si, SiGe, SiC or SiO₂, and no other material's, passivant's or step's energy was checked. r²SCAN's anharmonic X–H stretches were on average 2.6% from 12 measured ones, some of them on free surfaces. That failed our check, as it did no better between like cases than predicting no change. Against 10 measured levels of dangling bonds at Si and SiC under SiO₂, HSE06 was 0.58 eV off on average (28% of the gap). That failed our check, as it did no better between like cases than predicting no change. On Si its +1/0 levels were on average 0.31 eV too low (28%), and its 0/−1 levels 0.13 eV too high (12%). On SiC those of a C adatom over a second-layer C, which may not be the measured centre, were 2.01 eV too high (62%). Against 46 measured levels of main-group defects in bulk crystals, placed in the middle of such stacks' channels, HSE06 gave a value for 43, and was 0.13 eV off on average (7% of the gap). That missed our marks, but beat predicting no change between like cases. Against 24 measured levels of transition metals placed likewise, HSE06 was 0.18 eV off on average (13% of the gap). That passed our check. Against 9 measured levels in insulators, which are less surely assigned, HSE06 gave a value for 7, and was 0.54 eV off on average (8% of the insulator's calculated gap), mostly too low. That missed our marks, but beat predicting no change between like cases. Against 36 measured valence offsets at insulators, HSE06 was 0.73 eV off on average (36% of their size), mostly too low. That missed our marks, but beat predicting no change between like cases. HSE06's isotropic hyperfine couplings were a median of 22% from 9 measured ones. That missed our marks, but beat predicting no change between like cases. A 4×4 k-mesh moved r²SCAN's formation energies of seven defects by up to 0.03 eV (about 1%) in a stack on Si that is 12 Å wide, and a Si vacancy's by 0.18 eV (about 5%) in one of 11 Å. The search for forms had one round unless the method says two, and it can miss a lower one, above all in a glass. After one round, a harder search put some charge over 0.1 eV lower in r²SCAN in 18 of 70 random defects, by 0.55 eV on average (19% of those formation energies) and up to 1.3. After two, a third round did so in 8 of 50 others, by 0.47 eV on average (23% of those formation energies) and up to 1.0. A state with fewer than two unpaired electrons had our DFT code's light search for lower electronic states, and its standard one lowered none of 180 such states. In 139 defects, VASP's r²SCAN levels on the same structures differed by 0.02 eV on average (0.8% of the first layer's HSE06 gap). In 73 cases drawn at random, a wider search from another seed found a passivated form over 0.1 eV lower in r²SCAN for 21, by up to 3.44 eV (74% of its binding energy). In 69 cases, VASP's r²SCAN binding energy on the same structures differed by 0.03 eV on average (0.5%).", "notes": ["In HSE06's charge −1 the passivant has left the defect's own atoms, and bonds to Ge7.", "The lone interstitial: In HSE06's charge +1 it brings the new bonds Ge37–F194 and Ge45–F194. In HSE06's charge −1 it makes no bond.", "At a level outside the gap of Ge, one of the two charges would in time give its carrier to those bands. It stays at the defect here, since this thin cell's gap is wider or its own atoms hold it.", "Bare: In HSE06's charge +1 the defect's rebonding has left Ge3 short of a bond, about 4 Å away and 0.8 Å into the Ge from interface 2, Ge(001) under nitrided GeO₂. In charge +1 an unpaired electron is centred there. A carrier on such an atom counts as staying at the defect, but the place given and the model of the images don't follow it there. "], "conventions": "Edges, levels and orbitals count from each functional's own valence edge of Ge, where that layer comes nearest to the bare defect, though a lone interstitial inside that layer counts from the edge at its own place. A built-in field makes that edge vary with depth, which moves any energy that changes the charge. A binding energy is what it takes to remove the passivant, and a reaction energy is negative where passivation gives energy off. An energy at an edge or at mid-gap has the Fermi level there in Ge, and each defect in its lowest held charge. Atoms keep their numbers in the clean stack, added ones follow those, and z runs across the layers. Each near atom is at its periodic image nearest the defect, so a bond may cross the cell's edge. An IAO charge is an atom's charge in our DFT code's intrinsic atomic orbitals.", "band_edges_eV": {"HSE06": {"Ge": {"valence": 0.0, "conduction": 0.67}, "amorphous GeO₂": {"valence": -3.35, "conduction": 1.84}}, "HISS": {"Ge": {"valence": 0.0, "conduction": 0.93}, "amorphous GeO₂": {"valence": -3.85, "conduction": 2.43}}, "TASK": {"Ge": {"valence": 0.0, "conduction": 0.73}, "amorphous GeO₂": {"valence": -2.94, "conduction": 2.29}}, "r²SCAN": {"Ge": {"valence": 0.0, "conduction": 0.26}, "amorphous GeO₂": {"valence": -2.65, "conduction": 1.29}}, "G₀W₀ from HSE06, in the bulk crystal, on HSE06's scale, with no like correction to the defect's levels": {"known_error": "G₀W₀'s edges aren't shown to be better than the hybrids'.", "Ge": {"valence": -0.51, "conduction": 0.27}}}, "binding_energy_eV": {"against a free F atom": {"with both in charge +1": {"HSE06": 4.67, "HISS": 4.83, "r²SCAN": 4.88}, "with both in charge 0": {"HSE06": 2.63, "HISS": 2.59, "r²SCAN": 3.02}, "at the valence edge": {"HSE06": 3.41, "HISS": 3.58, "r²SCAN": 3.54}, "at mid-gap": {"HSE06": 3.07, "HISS": 3.11, "r²SCAN": 3.4}, "at the conduction edge": {"HSE06": 3.33, "HISS": 3.44, "r²SCAN": 3.47}}, "against interstitial F, as found at one place 7.0 Å into the Ge": {"at the valence edge, where HSE06 gives that the charge +1": {"HSE06": 0.85, "r²SCAN": 0.83}, "at mid-gap, where HSE06 gives that the charge −1": {"HSE06": 0.52, "r²SCAN": 0.56}, "at the conduction edge, where HSE06 gives that the charge −1": {"HSE06": 0.45, "r²SCAN": 0.5}}}, "reaction_energy_at_mid-gap_eV": {"exchanging atoms with F₂ molecules": {"HSE06": -2.3, "HISS": -2.46, "r²SCAN": -2.55}, "from HF, giving off 1/2 H₂": {"HSE06": 0.61, "HISS": 0.58, "r²SCAN": 0.27}}, "effect on the gap of Ge": {"bare, it is neutral across the gap; with the passivant, it has a deep level in the gap": ["HSE06", "HISS", "TASK", "r²SCAN"]}, "lowest_held_charges_as_the_Fermi_level_rises_through_that_gap": {"bare": {"HSE06": ["0"], "HISS": ["0"], "TASK": ["0"], "r²SCAN": ["0"]}, "passivated": {"HSE06": ["+1", "−1"], "HISS": ["+1", "−1"], "TASK": ["+1", "−1"], "r²SCAN": ["+1", "−1"]}}, "charge_transition_levels_eV": {"bare": {"+2/+1, which are never the lowest together in HSE06": {"HSE06": 0.11, "HISS": 0.2, "TASK": -0.14, "r²SCAN": -0.11}, "+2/0": {"HSE06": -0.58, "HISS": -0.53, "TASK": -0.94, "r²SCAN": -0.72}, "+1/0, which are never the lowest together in HSE06": {"HSE06": -1.27, "HISS": -1.26, "TASK": -1.75, "r²SCAN": -1.34}}, "passivated": {"+1/0, which are never the lowest together in HSE06": {"HSE06": 0.78, "HISS": 0.98, "TASK": 0.65, "r²SCAN": 0.52}, "+1/−1": {"HSE06": 0.37, "HISS": 0.53, "TASK": 0.12, "r²SCAN": 0.16}, "0/−1, which are never the lowest together in HSE06": {"HSE06": -0.04, "HISS": 0.08, "TASK": -0.41, "r²SCAN": -0.2}}}, "agreement_of_the_functionals": {"spread_of_the_binding_energy_at_mid-gap": "0.33 eV, or 11% of HSE06's binding energy", "all_give_the_reaction_with_the_elements_one_sign": true}, "bare_at_mid-gap_in_HSE06": [{"charge": "0", "net_spin_moment_mu_B": 0, "atoms": [{"atom": "Ge5", "bonds_angstrom": {"N106": 1.846, "Ge13": 2.414, "Ge14": 2.431, "Ge6": 2.476}, "bond_angles_degrees": [96.0, 101.2, 109.3, 111.1, 115.1, 121.6], "iao_charge": 0.37, "iao_charge_in_the_clean_stack": 0.37}, {"atom": "Ge6", "bonds_angstrom": {"O174": 1.812, "Ge9": 2.429, "Ge16": 2.474, "Ge5": 2.476}, "bond_angles_degrees": [95.6, 102.6, 109.6, 110.5, 110.6, 126.0], "iao_charge": 0.47, "iao_charge_in_the_clean_stack": 0.47}], "distances_across_the_defect_angstrom": {"Ge5–Ge6": 2.48}, "largest_move_of_a_host_atom_angstrom": {"within 5 Å": 0.01, "beyond": 0.0}, "included_correction_for_periodic_images_eV": 0.0}], "passivated_in_HSE06": [{"charge": "+1", "net_spin_moment_mu_B": 0, "atoms": [{"atom": "F194", "bonds_angstrom": {"Ge6": 1.942, "Ge5": 1.978}, "bond_angles_degrees": [152.2], "iao_charge": -0.53}, {"atom": "Ge5", "bonds_angstrom": {"N106": 1.824, "F194": 1.978, "Ge13": 2.417, "Ge14": 2.444}, "bond_angles_degrees": [83.5, 87.6, 89.6, 111.5, 120.8, 126.8], "iao_charge": 0.8, "iao_charge_in_the_clean_stack": 0.37}, {"atom": "Ge6", "bonds_angstrom": {"O174": 1.778, "F194": 1.942, "Ge9": 2.442, "Ge16": 2.496}, "bond_angles_degrees": [81.6, 89.0, 89.4, 109.9, 115.9, 133.0], "iao_charge": 0.86, "iao_charge_in_the_clean_stack": 0.47}], "distances_across_the_defect_angstrom": {"Ge5–Ge6": 3.81}, "new_bonds_angstrom": {"Ge5–F194": 1.98, "Ge6–F194": 1.94}, "broken_bonds_angstrom": {"Ge5–Ge6": 3.81}, "largest_move_of_a_host_atom_angstrom": {"within 5 Å": 0.67, "beyond": 0.09}, "included_correction_for_periodic_images_eV": 0.07, "near_atoms_angstrom": {"F194": [-0.08, -0.05, 0.47], "Ge6": [1.3, 1.19, -0.11], "Ge5": [-1.46, -1.42, 0.11], "O174": [1.17, 0.54, -1.76], "N106": [-1.43, -0.97, -1.66], "Ge134": [-0.21, -0.09, -2.67], "Ge16": [-0.1, 2.79, 1.2], "Ge9": [2.93, -0.1, 1.17], "Ge14": [0.09, -2.9, 1.27], "Ge13": [-3.01, -0.03, 1.34], "Ge22": [1.41, -1.38, 2.68], "Ge21": [-1.47, 1.37, 2.69], "N107": [-1.01, 1.34, -3.39], "Ge30": [-0.03, -0.02, 4.1], "Ge119": [-2.79, -1.89, -2.42], "O166": [-3.07, -2.79, -0.88], "O149": [2.75, 3.27, -0.86], "O184": [-0.81, 3.99, -1.73], "Ge112": [-0.54, 3.06, -3.2], "O138": [1.2, 3.04, -3.39], "Ge133": [2.49, 3.8, -2.54]}}, {"charge": "0", "net_spin_moment_mu_B": 1, "atoms": [{"atom": "F194", "bonds_angstrom": {"Ge5": 1.872, "Ge6": 2.125}, "bond_angles_degrees": [148.8], "iao_charge": -0.53}, {"atom": "Ge5", "bonds_angstrom": {"N106": 1.824, "F194": 1.872, "Ge13": 2.421, "Ge14": 2.439}, "bond_angles_degrees": [88.9, 89.9, 93.4, 115.3, 119.0, 125.7], "iao_charge": 0.82, "iao_charge_in_the_clean_stack": 0.37}, {"atom": "Ge6", "bonds_angstrom": {"O174": 1.841, "F194": 2.125, "Ge9": 2.482, "Ge16": 2.627}, "bond_angles_degrees": [70.8, 82.9, 83.3, 102.9, 103.3, 140.0], "iao_charge": 0.65, "iao_charge_in_the_clean_stack": 0.47}], "distances_across_the_defect_angstrom": {"Ge5–Ge6": 3.85}, "new_bonds_angstrom": {"Ge5–F194": 1.87, "Ge6–F194": 2.12}, "broken_bonds_angstrom": {"Ge5–Ge6": 3.85}, "largest_move_of_a_host_atom_angstrom": {"within 5 Å": 0.94, "beyond": 0.17}, "hirshfeld_spins": {"Ge6": 0.25, "Ge16": 0.15, "O174": 0.08, "Ge9": 0.07}, "hyperfine_couplings_MHz": [{"atom": "Ge6", "isotope": "Ge-73", "isotropic": -419.7, "principal_values": [-437.9, -412.3, -408.9]}, {"atom": "Ge16", "isotope": "Ge-73", "isotropic": -140.7, "principal_values": [-154.3, -134.6, -133.3]}, {"atom": "O174", "isotope": "O-17", "isotropic": -74.3, "principal_values": [-103.0, -60.5, -59.5]}, {"atom": "O149", "isotope": "O-17", "isotropic": -54.5, "principal_values": [-62.0, -50.9, -50.7]}], "localised_orbitals": [{"eV": 0.29, "spin": "up", "filling": 1.0, "share_on_the_near_atoms": 0.64, "largest_shares": {"Ge6": 0.21, "Ge16": 0.15, "O174": 0.07, "Ge9": 0.07}}], "included_correction_for_periodic_images_eV": 0.0}, {"charge": "−1", "net_spin_moment_mu_B": 0, "atoms": [{"atom": "F194", "bonds_angstrom": {"Ge7": 1.889}, "iao_charge": -0.59}, {"atom": "Ge5", "bonds_angstrom": {"N106": 1.848, "Ge13": 2.418, "Ge14": 2.428, "Ge6": 2.467}, "bond_angles_degrees": [97.0, 100.4, 110.3, 111.6, 115.3, 119.5], "iao_charge": 0.4, "iao_charge_in_the_clean_stack": 0.37}, {"atom": "Ge6", "bonds_angstrom": {"O174": 1.808, "Ge9": 2.425, "Ge5": 2.467, "Ge16": 2.497}, "bond_angles_degrees": [93.6, 104.3, 107.1, 109.2, 112.4, 128.9], "iao_charge": 0.51, "iao_charge_in_the_clean_stack": 0.47}], "distances_across_the_defect_angstrom": {"Ge5–Ge6": 2.47}, "new_bonds_angstrom": {"Ge7–F194": 1.89}, "largest_move_of_a_host_atom_angstrom": {"within 5 Å": 1.43, "beyond": 0.35}, "included_correction_for_periodic_images_eV": 0.06}], "higher_forms_with_the_passivant": {"charge +1": {"r²SCAN": [{"eV_higher": 0.31, "net_spin_moment_mu_B": 0, "new_bonds_angstrom": {"Ge6–F194": 1.88, "Ge16–F194": 1.95}, "broken_bonds_angstrom": {"Ge6–Ge16": 3.46}}]}, "charge 0": {"HSE06": [{"eV_higher": 0.11, "net_spin_moment_mu_B": 1, "new_bonds_angstrom": {"Ge6–F194": 1.78}, "broken_bonds_angstrom": {"Ge6–Ge16": 3.15}}], "r²SCAN": [{"eV_higher": 0.13, "net_spin_moment_mu_B": 1, "new_bonds_angstrom": {"Ge6–F194": 1.8}, "broken_bonds_angstrom": {"Ge6–Ge16": 3.04}}, {"eV_higher": 0.4, "net_spin_moment_mu_B": 1, "new_bonds_angstrom": {"Ge5–F194": 1.8}, "broken_bonds_angstrom": {"Ge5–Ge6": 4.59, "Ge6–Ge16": 4.12}}]}, "charge −1": {"HSE06": [{"eV_higher": 0.22, "net_spin_moment_mu_B": 0, "new_bonds_angstrom": {"Ge16–F194": 1.78}, "broken_bonds_angstrom": {"Ge7–Ge15": 3.07, "Ge7–Ge16": 4.26}}], "r²SCAN": [{"eV_higher": 0.2, "net_spin_moment_mu_B": 0, "new_bonds_angstrom": {"Ge16–F194": 1.78}, "broken_bonds_angstrom": {"Ge7–Ge15": 3.08, "Ge7–Ge16": 4.23}}, {"eV_higher": 0.57, "net_spin_moment_mu_B": 0, "new_bonds_angstrom": {"Ge6–F194": 1.84}}, {"eV_higher": 0.64, "net_spin_moment_mu_B": 0, "new_bonds_angstrom": {"Ge5–F194": 1.83}, "broken_bonds_angstrom": {"Ge5–Ge6": 3.97}}, {"eV_higher": 0.87, "net_spin_moment_mu_B": 0, "new_bonds_angstrom": {"Ge5–F194": 1.8}, "broken_bonds_angstrom": {"Ge5–Ge6": 4.63, "Ge6–Ge16": 3.86}}]}}, "run_times": ["r²SCAN relaxation in our DFT code, 48 runs (193 to 194 atoms): 110 to 1,878 s each on 16 vCPUs (AMD EPYC, AMD EPYC 9755, Intel Xeon, Intel Xeon 6975P-C).", "search of the defect's forms with the learned potential PET-MAD, 6 runs (193 to 194 atoms): 168 to 329 s each on 16 vCPUs (AMD EPYC, Intel Xeon).", "r²SCAN single point with a search for lower states in our DFT code, 10 runs (193 to 194 atoms): 179 to 616 s each on 16 vCPUs (AMD EPYC, Intel Xeon, Intel Xeon 6975P-C, Intel Xeon Platinum 8488C).", "r²SCAN rough single points on the proposed forms in our DFT code, 13 runs (193 to 194 atoms): 146 to 424 s each on 16 vCPUs (AMD EPYC, Intel Xeon, Intel Xeon 6975P-C).", "relaxations with a learned potential, and not DFT, 16 runs (193 to 194 atoms): 4 to 14 s each on one shared H100.", "HSE06 relaxation in our DFT code, 5 runs (193 atoms): 240 to 1,762 s each on 32 vCPUs (AMD EPYC, AMD EPYC 9755, Intel Xeon).", "HSE06 single point with a search for lower states in our DFT code, 6 runs (193 to 194 atoms): 42 to 66 s each on one H100.", "HSE06 single point with a search for lower states in our DFT code, 3 runs (193 atoms): 692 to 5,745 s each on 32 vCPUs (AMD EPYC, Intel Xeon).", "HISS single point with a search for lower states in our DFT code, 3 runs (193 atoms): 917 to 1,705 s each on 32 vCPUs (AMD EPYC, Intel Xeon).", "HISS single point with a search for lower states in our DFT code, 4 runs (193 to 194 atoms): 57 to 66 s each on one H100.", "TASK single point with a search for lower states in our DFT code, 4 runs (193 atoms): 161 to 429 s each on 16 vCPUs (AMD EPYC, Intel Xeon).", "HSE06 relaxation in our DFT code, 9 runs (194 atoms): 19 to 41 s each on one H100.", "TASK single point with a search for lower states in our DFT code, 3 runs (194 atoms): 14 to 17 s each on one H100.", "r²SCAN relaxation in our DFT code, 3 runs (193 to 194 atoms): 17 to 18 s each on one H100.", "r²SCAN single point with a search for lower states in our DFT code (194 atoms): 13 s on one H100."]}